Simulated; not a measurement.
{"formula": "Sc2TaFe", "space_group": "P4mm", "property": "relaxed structure and formation energy", "method": {"name": "r²SCAN", "program": "dft", "known_error": "On magnetic metals in our tests, it missed measured formation enthalpies by 0.08 eV per atom and volumes by 2% on average. Its competing phases and elements may have used any of our builds. Put on one zero, their energies agreed within 0.13 meV per atom in nine of ten, but about one magnetic run in fifty ended in another state."}, "notes": ["A learned potential took the relaxation's first steps, and DFT finished it. No distortion of lower symmetry was looked for, except any that an order of spins or orbitals brings, so the crystal may be unstable against one.", "The values with spin–orbit coupling rest on a further run, with no atom moved and the spins started along c. All the others leave it out.", "The hull is built from a list of measured and predicted phases of these elements, in the same method. Most of those were relaxed by a learned potential and then loosely by DFT, which in a few left the potential's cell as it was.", "In our tests the cohesive energies of 22 transition metals missed by 0.4 eV per atom on average, and a compound carries its elements' errors in proportion.", "The states at the Fermi level are averaged over about 0.1 eV.", "A label such as Sc1 counts that element's sites, in the structure's order.", "The formation energy is relative to hcp Sc (ferromagnetic in r²SCAN, unlike the real metal; the moments lower that metal by about 40 meV per Sc atom), bcc Ta and ferromagnetic bcc Fe.", "Our list of phases has no other structure of this formula, so none was compared.", "r²SCAN puts the magnetic metals Cr, Fe and Co too low in energy beside many of their compounds, so one that has been made can seem unstable, most of all where that element is among its competing phases. In our tests, the formation energies of CoSb, Co₂P, Zr₂Co, HfCo₂, FeGe, FeSi and Cr₃Si lay about 0.1 to 0.2 eV per atom above measured ones, but those of Pt's alloys with Cr or Fe (CrPt₃, FePt, FePt₃ and Fe₃Pt) lay about as far below.", "r²SCAN can give a metal moments that are too large, or that the real one lacks, and can choose the wrong order."], "values": {"formation_energy_eV_per_atom": 0.063, "energy_above_hull_meV_per_atom": 127, "cohesive_energy_eV_per_atom": 5.11, "band_gap_eV": 0.0, "states_at_fermi_level_per_eV_per_atom": 1.03, "unenhanced_sommerfeld_coefficient_mJ_per_K2_per_mol_of_atoms": 2.44, "density_g_per_cm3": 7.03, "volume_Å3_per_atom": 19.29, "magnetic_order": "ferromagnetic", "kind_of_order_is_decided_in_this_method": true, "net_moment_μB_per_formula_unit": 1.48, "formation_energy_with_spin_orbit_eV_per_atom": 0.056, "band_gap_with_spin_orbit_eV": 0.0, "states_at_fermi_level_with_spin_orbit_per_eV_per_atom": 0.99, "dimensions_of_bonding": 3, "is_polar": true, "nearest_neighbours_Å": {"Ta–Fe": 2.59, "Sc–Fe": 2.8, "Sc–Ta": 3.01}, "neighbours": {"Sc1": "4 Fe at 2.80 Å, 1 Ta at 3.06 Å and 8 Sc (4 at 3.13 and 4 at 3.56 Å)", "Sc2": "4 Ta at 3.01 Å, 8 Sc (4 at 3.13 and 4 at 3.56 Å) and 1 Fe at 3.39 Å", "Ta": "4 Fe at 2.59 Å, 5 Sc (4 at 3.01 and 1 at 3.06 Å) and 4 Ta at 3.13 Å", "Fe": "4 Ta at 2.59 Å and 4 Sc at 2.80 Å"}, "shortest_distances_of_other_pairs_Å": {"Fe–Fe": 3.13}, "lowest_mixture_of_other_formulas": [{"formula": "ScFe2", "space_group": "Fd-3m", "share_of_atoms": 0.375, "formation_energy_eV_per_atom": -0.164, "structure_is_from": "the Materials Project"}, {"formula": "Sc", "share_of_atoms": 0.375}, {"formula": "Ta", "space_group": "P-42_1m", "share_of_atoms": 0.25, "formation_energy_eV_per_atom": -0.01, "lies_below_the_elements_reference": true, "structure_is_from": "the Materials Project"}], "energy_above_that_mixture_meV_per_atom": 127}, "structure": {"cell": {"a": 3.126, "c": 7.895}, "sites": [["Sc", "1a", 0, 0, 0], ["Sc", "1b", 0.5, 0.5, 0.3536], ["Ta", "1a", 0, 0, 0.6127], ["Fe", "1b", 0.5, 0.5, 0.7826]], "relaxed_in": "r²SCAN", "before_relaxation": {"source": "a calculated one from the Alexandria database", "space_group": "P4mm", "cell": {"a": 3.101, "c": 7.776}, "sites": [["Sc", "1a", 0, 0, 0], ["Sc", "1b", 0.5, 0.5, 0.3458], ["Ta", "1a", 0, 0, 0.6089], ["Fe", "1b", 0.5, 0.5, 0.7914]]}}, "run_times": {"relaxation_and_ground_state": ["The learned potential PET-OMat, first guess at the structure, which DFT may not use (4 atoms): 8 s on 4 vCPUs (AMD EPYC).", "r²SCAN single point, 17 runs: from 6 s (4 atoms, 128 k-points, spin-polarised) to 57 s (8 atoms, 288 k-points, spin-polarised, light settings) on 4 vCPUs, summing to 6.6 min.", "r²SCAN single point, 3 runs (16 atoms, spin-polarised): from 17 s (162 k-points, light settings) to 74 s (900 k-points) on 16 vCPUs (Intel Xeon), summing to 1.9 min.", "r²SCAN relaxation (4 atoms, 486 k-points, spin-polarised, 7 steps): 30 s on 4 vCPUs (Intel Xeon).", "r²SCAN relaxation, 5 runs (spin-polarised): from 24 s (8 atoms, 288 k-points, 8 steps) to 1.9 min (16 atoms, 144 k-points, 11 steps) on 16 vCPUs (Intel Xeon), summing to 4.7 min.", "r²SCAN single point, 2 runs (4 atoms, spin-polarised, light settings): 22 s (576 k-points) and 50 s (486 k-points) on 4 vCPUs.", "r²SCAN single point with band energies (4 atoms, 3,600 k-points, bands at 270 k-points, spin-polarised): 38 s on 16 vCPUs (Intel Xeon).", "r²SCAN single point with density of states (4 atoms, 2,000 k-points, spin-polarised): 25 s on 16 vCPUs (Intel Xeon).", "r²SCAN+SOC single point with density of states (4 atoms, 2,000 k-points): 40 s on 16 vCPUs (Intel Xeon).", "Together these used 2.8 vCPU-hours."]}}